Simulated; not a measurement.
{"formula": "ZnO", "space_group": "F-43m", "property": "point defect", "of": {"defect": "interstitial Zn"}, "method": {"name": "HSE06 supercell at one k-point, with the atoms held where r²SCAN left them after a search in PBEsol, and corrected for its size", "program": "VASP 6.6.1, with our DFT code for the band gap and the permittivities, and pydefect 0.10.1 for the correction", "known_error": "This sort of defect wasn't checked systematically, but donors' levels deeper than 0.1 eV were 0.3 eV from measured ones on average, and anion vacancies' 0.5 eV."}, "notes": ["Charges from +2 to 0 were calculated, in a supercell of 54 atoms whose images lie 9.7 Å apart. There, at one mean-value k-point, away from Γ, VASP relaxed eight defect structures with PBEsol, and then, with r²SCAN, the best at each charge that the defect held. A relaxation stops, often at its first step in the second functional, once it is predicted to gain under 4 meV more in the first or 8 meV in the second, and that gain is counted. One that runs out of steps may have up to 50 meV left. The size correction (after Kumagai and Oba) uses a static permittivity of 9.3.", "Only the nearest neighbours are listed, so longer bonds may be left out.", "The remaining notes are on the crystal's structure and ground state.", "A real form can lie above another if it is made at high pressure or temperature. DFT can also misrank two forms, as r²SCAN puts rutile above anatase, and hcp Co above bcc.", "The gap of an oxide of Zn, Cd, In or tetravalent Sn in r²SCAN is often half the real one."], "caution": "Some of these results are doubtful; see the notes after them.", "structure": {"cell": {"a": 4.553}, "sites": [["Zn", "4a", 0, 0, 0], ["O", "4c", 0.25, 0.25, 0.25]], "relaxed_in": "r²SCAN", "starting_structure": "a calculated one from the Materials Project"}, "values": {"host_band_gap_eV": 2.4, "stable_charges": [2, 1, 0], "further_charges_may_be_stable": true, "transition_levels": [{"charges": "+2/+1", "above_valence_band_eV": 2.28, "below_conduction_band_eV": 0.12, "kind": "shallow donor"}, {"charges": "+1/0", "above_valence_band_eV": 2.37, "below_conduction_band_eV": 0.03, "kind": "shallow donor"}]}, "ground_state": {"method": "r²SCAN", "program": "our DFT code", "energy_above_hull_meV_per_atom": 9, "magnetic_order": "none"}, "notes_on_the_results": {"notes": ["VASP then ran HSE06 on two of the defect's structures and on the perfect cell, with the atoms held. Those are the states that were stable in r²SCAN or might become so, and the hybrid hasn't tested any other charge. The valence-band top is the perfect cell's highest level, moved by r²SCAN's step from its k-point to the true top, and the gap of 2.4 eV is HSE06's by our DFT code.", "As the Fermi level rises through the gap, the defect's charge goes from +2 to +1, then 0. (+2/+1) is shallow: no deeper state of its electron was found, and a hydrogen-like model with a calculated band mass of 0.19 free-electron masses binds it by roughly 0.12 eV. (+1/0) is shallow: no deeper state of its electron was found, and a hydrogen-like model with a calculated band mass of 0.19 free-electron masses binds it by roughly 0.031 eV. No negative state was found to be stable in the gap.", "Counting from the valence-band top, the study from r²SCAN's energies, in the same gap, has (+2/+1) shallow, about 0.12 eV from the conduction-band bottom by a hydrogen-like model; (+1/0) shallow, about 0.031 eV from the conduction-band bottom by a hydrogen-like model.", "At a charge of +2, it has 4 O at 1.95 Å.", "No run was made at a negative charge, since the search stops where PBEsol shows no level of the defect's own for more electrons, so such a state isn't ruled out.", "A shallow level's depth isn't the hybrid's own, since the model takes its mass and permittivity from the study in r²SCAN. HSE06 often makes so wide a gap too narrow, by a few tenths of an eV or, in the widest, by over 2 eV, so levels may lie further from one edge or both than is given, and one just inside the true gap may be missed.", "The remaining notes are on the crystal's structure and ground state.", "The crystal lies 9 meV per atom above another structure of this formula, a measured one (COD 2300450) in space group P6_3mc."]}, "run_times": {"this_property": ["Our DFT code, r²SCAN single point (2 atoms, 7×7×7 k-mesh): 4 s on 4 vCPUs (AMD EPYC).", "Our DFT code, HSE06 single point (2 atoms, 9×9×9 k-mesh): 6 s on 16 vCPUs (AMD EPYC).", "Our DFT code, r²SCAN single point with band energies (2 atoms, 9×9×9 k-mesh, bands at 4 k-points): 6 s on 4 vCPUs (Intel Xeon).", "Our DFT code, r²SCAN DFPT Γ-point phonons, permittivity and Born charges with their ground state (2 atoms, 10×10×10 k-mesh, further k-points of its own for the field's response): 13 s on 4 vCPUs (AMD EPYC).", "pydefect, finite-size charge corrections, 8 runs: 1 to 2 s each on 4 vCPUs (AMD EPYC), summing to 14 s.", "Its runs, timed or not, include those on the perfect crystal, and the semilocal search for the defect's structures."]}}